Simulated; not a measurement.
{"series": "Loss of hmds from Hf(hmds)Z3 as a radical, in the gas", "what_changes": "the ligand Z, which stays", "about": "These values are gathered from the members' own records, and the series may have further members that aren't given here. A pair of members is compared in the methods that have both. The methods disagree on it if two put it in opposite orders, each by more than any stated margin, and it's otherwise too close to tell if one is within that margin. Signs are counted likewise. A percentage is null where the mean size is within the margin. Agreement between methods doesn't show that they're right.", "quantities": [{"quantity": "the reaction's enthalpy at 298 K, in kJ/mol", "methods_and_checks": ["Single points, in Gaussian bases, on PBE0-D3(BJ) structures, with shared vibrational and spin–orbit terms. CCSD(T) is in a triple-zeta basis, with MP2's correction to quadruple zeta. A member may never have been made. The check that follows covers only the members that are marked as within it. On 30 measured transition metals' bond enthalpies (nearly all to F, Cl or methyl, and none of them to Zr or Hf), ωB97M-V is off by a mean of 18 kJ/mol (4.8%), and passes the marks that were set beforehand."], "members": [{"member": "HfCl3(hmds) (Z = Cl)", "ωB97M-V": 479.7, "PBE0-D3(BJ)": 468.0, "r²SCAN-D4": 454.1, "ωB97M(2)": 489.7, "CCSD(T)": 488.3}, {"member": "Hf(NMe2)3(hmds) (Z = NMe2, dimethylamido)", "ωB97M-V": 493.8, "PBE0-D3(BJ)": 470.4, "r²SCAN-D4": 453.3, "ωB97M(2)": 496.0}, {"member": "Hf(hmds)(OMe)3 (Z = OMe, methoxo)", "ωB97M-V": 472.6, "PBE0-D3(BJ)": 452.1, "r²SCAN-D4": 440.4, "ωB97M(2)": 475.4, "CCSD(T)": 477.9}], "agreement": {"margin": 4.0, "all methods": {"on_each_member's_sign": {"agree": 3, "disagree": 0}, "on_each_pair's_order": {"agree": 2, "disagree": 0, "too_close_to_tell": 1}}, "PBE0-D3(BJ) against ωB97M-V": {"on_each_member's_sign": {"agree": 3, "disagree": 0}, "on_each_pair's_order": {"agree": 2, "disagree": 0, "too_close_to_tell": 1}, "mean_difference": -18.5, "mean_absolute_difference_as_percent_of_the_mean_size": 3.8, "mean_absolute_difference_in_changes_between_members_as_percent_of_their_mean_size": 55.2}, "r²SCAN-D4 against ωB97M-V": {"on_each_member's_sign": {"agree": 3, "disagree": 0}, "on_each_pair's_order": {"agree": 2, "disagree": 0, "too_close_to_tell": 1}, "mean_difference": -32.8, "mean_absolute_difference_as_percent_of_the_mean_size": 6.8, "mean_absolute_difference_in_changes_between_members_as_percent_of_their_mean_size": 70.3}, "ωB97M(2) against ωB97M-V": {"on_each_member's_sign": {"agree": 3, "disagree": 0}, "on_each_pair's_order": {"agree": 3, "disagree": 0}, "mean_difference": 5.0, "mean_absolute_difference_as_percent_of_the_mean_size": 1.0, "mean_absolute_difference_in_changes_between_members_as_percent_of_their_mean_size": 36.8}, "CCSD(T) against ωB97M-V": {"on_each_member's_sign": {"agree": 2, "disagree": 0}, "on_each_pair's_order": {"agree": 1, "disagree": 0}, "mean_difference": 6.95, "mean_absolute_difference_as_percent_of_the_mean_size": 1.5, "mean_absolute_difference_in_changes_between_members_as_percent_of_their_mean_size": 46.5}}}, {"quantity": "the length of the bond that breaks, in Å", "methods_and_checks": ["Relaxed in PBE0-D3(BJ), in the DFT code. On 33 measured gas-phase bond lengths, PBE0-D3(BJ) is off by a mean of 0.009 Å (0.5%), and passes the marks that were set beforehand."], "members": [{"member": "HfCl3(hmds) (Z = Cl)", "PBE0-D3(BJ)": 1.987}, {"member": "Hf(NMe2)3(hmds) (Z = NMe2, dimethylamido)", "PBE0-D3(BJ)": 2.07}, {"member": "Hf(hmds)(OMe)3 (Z = OMe, methoxo)", "PBE0-D3(BJ)": 2.065}]}]}